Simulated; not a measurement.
{"formula": "Sc3Co7Zn2", "space_group": "R-3m", "property": "magnetic moments under pressure", "method": {"name": "r²SCAN, from cells of slightly less and more volume with the shape and atoms relaxed, at 0 K", "program": "dft", "known_error": "In our tests of r²SCAN on three strongly magnetic metals, the net moment's fall with pressure was within 12% of the measured one in two of them, but three times too small in YFe₂, and in 29 crystals whose d ln m/d ln V was 1 or more, another meta-GGA found no magnetic order in half, and typically differed by a factor of two in the rest."}, "notes": ["The remaining notes are on the crystal's structure and ground state.", "r²SCAN puts the magnetic metals Cr, Fe and Co too low in energy beside many of their compounds, so one that has been made can seem unstable, most of all where that element is among its competing phases.", "r²SCAN can give a metal moments that are too large, or that the real one lacks, and can choose the wrong order."], "caution": "Some of these results are doubtful; see the notes after them.", "structure": {"cell": {"a": 4.868, "c": 24.188}, "sites": [["Sc", "3a", 0, 0, 0], ["Sc", "6c", 0, 0, 0.1408], ["Co", "3b", 0, 0, 0.5], ["Co", "18h", 0.1659, 0.8341, 0.2484], ["Zn", "6c", 0, 0, 0.3333]], "relaxed_in": "r²SCAN", "starting_structure": "a calculated one from the Alexandria database"}, "values": {"log_moment_slope_with_log_volume": 0.97, "hydrostatic_bulk_modulus_GPa": 135}, "ground_state": {"method": "r²SCAN", "program": "dft", "energy_above_hull_meV_per_atom": 19, "magnetic_order": "ferromagnetic", "kind_of_order_is_decided_in_this_method": false}, "notes_on_the_results": {"notes": ["With 2% less and more volume (steps of 0.02 in ln V), and the shape and atoms relaxed, in the same magnetic order, the pressure changes by +2.82 and −2.57 GPa, which is a bulk modulus of 135 GPa. Each 1% of volume changes a by 0.33% and c by 0.34%.", "The integral of the spin density's size, which is 1.23 μB per atom, changes by −1.97% when squeezed and by +1.91% when stretched, so d ln m/d ln V is 0.97. The net moment changes by −0.153 and +0.154 μB per formula unit.", "Its elastic constants didn't settle whether the structure is mechanically stable, and these results are for it with its symmetry kept.", "The remaining notes are on the crystal's structure and ground state.", "The magnetic order is undecided, since the lowest states are too close to rank with confidence."]}, "run_times": {"this_property": ["r²SCAN relaxation in a fixed cell, 5 runs (12 atoms, 500 k-points, spin-polarised): from 11 s (1 step) to 47 s (3 steps) on 16 vCPUs, summing to 2.1 min."]}}